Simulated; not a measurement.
{"material": "amorphous SiO₂/largely crystalline HfO₂ with an oxide layer of 75% Sr and 25% Sc", "family": "dipole layers between amorphous silica and largely crystalline hafnia", "design": {"dopant": "Sc", "codopant": "Sr", "share": 75}, "added_cations_1e14_per_cm2": {"Sc": 1.81, "Sr": 5.44}, "method": "Learned potentials made this structure. NEP89 quenched the two films, and PET-MAD relaxed them, and then, with every mass set to 25 u, melted the middle of the stack at 5000 K, held it at 3200 K for 4.5 ps, cooled it to 1400 K in 9 ps and then to 100 K, and relaxed it. r²SCAN at 500 eV (PAW, Γ point, dipole correction) then relaxed it for up to 12 steps, towards 0.12 eV/Å. Atoms tagged 0 stayed where the potentials put them, and those tagged 2 moved as one body. The undoped stacks' and crystalline oxides' values were calculated beforehand in the DFT code, with the same PAW files. A threshold shift is the vacuum step of a blank, which is the same stack with a layer of HfO₂, less this stack's.", "check_against_measurements": "This method missed its check: for six elements, differences between mean shifts were 0.32 V off, where 0.25 was allowed and predicting no change gives 0.44. That supports a large change's direction, and not its size. The other quantities are unchecked. Measured with Sc alone, in other stacks: −0.05 V for a whole film of its oxide, with fixed charge taken out (Adachi et al., ECS Transactions 11(4), 157, 2007). Measured with Sr alone, in other stacks: the most negative of five caps of unknown dose (Kirsch et al., Applied Physics Letters, 2008), whose shifts were 0.25 to 0.6 V in size (Sivasubramani et al., VLSI Symposium 2007).", "limits": "There is no silicon channel, gate metal or fixed charge, and the layer was put at the interface by hand. The potentials have no explicit long-range electrostatics. PET-MAD's energies favour large dipoles more than r²SCAN's do, so it probably exaggerates differences between layers. The slab's free faces can set its gap. The melt's height is fixed by an assumed volume for each oxide, which the added thickness mostly repeats.", "note": "This is one small glass. Its step scatters from glass to glass by 0.6 to 1.2 V, depending on the layer, so only the mean of many is a prediction. A state's shares are as the DFT code divides it among the atoms, and another division would give other shares.", "zero_of_the_shifts": "The blank only adds HfO₂ to HfO₂, which should shift nothing, yet its vacuum step lies 0.26 ± 0.05 V from that of the stack with no layer, for an unknown cause. So the zero of these shifts is unsure by about that much, and those from the blank were mostly more negative than the measured ones.", "threshold_shift_of_all_cells_V": {"mean": -0.955, "standard_error": 0.077, "cells": 127, "mean_from_the_stack_with_no_layer": -0.691}, "r2SCAN": {"vacuum_step_hafnia_less_silica_eV": -0.181, "slab_gap_eV": 3.813, "highest_filled_state_shares": {"Si": 0.0, "O": 0.95, "Hf": 0.04, "Sr": 0.01, "Sc": 0.0}, "lowest_empty_state_shares": {"Si": 0.02, "O": 0.26, "Hf": 0.06, "Sr": 0.03, "Sc": 0.63}, "threshold_shift_V": -1.327, "largest_force_left_eV_per_angstrom": 0.644, "dopants": {"Sc": {"effective_coordination_number": 3.71, "oxygen_bond_angstrom": 2.026, "share_of_its_oxygens_on_Si": 0.57, "share_of_its_oxygens_on_Hf": 0.43}, "Sr": {"effective_coordination_number": 5.26, "oxygen_bond_angstrom": 2.493, "share_of_its_oxygens_on_Si": 0.52, "share_of_its_oxygens_on_Hf": 0.56}}, "Si_O_Si_bridges": 40, "oxygens_on_one_Si": 16, "O_O_bonds": 0}, "structure_from_the_learned_potentials": {"cell_angstrom": [10.5, 10.5, 29.0], "elements": "Si O O O O O O Si O Si O O Si O Si Si O O O O O O O Si O Si Si Si O Si O O Si O Si O O O Si Si O O O O O O Si Si O O O O O O Si Si O O O O O Si Si O O O O Si O Si O Si O Hf Hf O Hf Hf Hf O O Hf Hf O O Hf Hf O Hf O O O O O O O Hf O Hf Hf O O O Hf O O O O O O Hf O O Hf O O O Hf O O O Hf O O O Hf O Hf O O O O O O O Hf Hf O Hf Hf O O O O O O O Sr O O Sr O Sr O Sr Sc Sc O Sr Sr O", "tags": "00010101010100010110011010101001110000010110100111100011001011001011111012222121222122121121212221111221221122111111122222211221112121211221211111111111111111111", "positions_angstrom": [[4.192, 7.309, 6.289], [10.113, 2.678, 6.965], [5.676, 0.878, 5.167], [1.681, 3.681, 12.641], [7.445, 2.252, 6.673], [6.702, 9.157, 11.926], [2.158, 2.069, 6.444], [5.703, 9.915, 10.912], [2.629, 6.923, 6.062], [10.356, 1.24, 11.678], [1.363, 6.406, 8.39], [2.514, 6.471, 10.93], [7.486, 5.762, 8.624], [6.693, 7.176, 8.51], [5.198, 10.013, 5.986], [8.174, 0.345, 9.743], [8.448, 8.192, 6.423], [7.688, 5.325, 10.128], [7.609, 7.129, 13.254], [10.499, 6.681, 6.022], [5.989, 3.708, 5.299], [3.225, 2.797, 10.704], [0.237, 7.651, 10.605], [3.377, 1.341, 7.239], [9.556, 3.259, 15.353], [1.363, 6.176, 6.762], [2.775, 9.304, 16.226], [5.959, 2.256, 6.049], [4.568, 0.203, 11.739], [1.162, 3.162, 7.125], [6.44, 9.789, 7.007], [9.803, 2.826, 11.808], [1.101, 6.43, 10.069], [0.276, 0.518, 13.006], [8.837, 1.728, 7.27], [5.156, 6.067, 5.93], [8.263, 9.516, 8.826], [6.666, 4.734, 7.669], [5.213, 7.354, 9.127], [0.243, 4.184, 12.077], [4.788, 8.552, 5.383], [3.771, 2.191, 13.245], [4.095, 4.701, 12.218], [4.737, 2.256, 7.149], [6.614, 0.565, 10.117], [1.644, 3.34, 8.681], [6.424, 5.077, 6.075], [5.05, 1.152, 13.041], [0.822, 5.31, 15.538], [0.984, 1.384, 10.514], [10.01, 5.002, 13.266], [8.926, 6.031, 7.94], [8.643, 1.626, 8.877], [3.774, 10.405, 6.655], [3.215, 3.327, 12.245], [8.335, 7.287, 14.717], [4.245, 7.67, 7.887], [7.83, 5.786, 5.575], [4.925, 6.182, 10.187], [1.404, 4.589, 6.439], [8.582, 5.74, 15.322], [9.901, 4.746, 14.939], [8.938, 6.659, 6.43], [8.978, 0.225, 6.658], [1.919, 10.311, 15.361], [2.813, 1.052, 8.737], [0.394, 5.022, 10.69], [2.142, 2.154, 9.704], [9.101, 0.353, 11.043], [3.984, 6.192, 11.548], [5.15, 8.803, 9.891], [8.029, 9.513, 7.215], [4.407, 5.677, 15.65], [9.518, 1.478, 23.406], [4.271, 9.311, 22.305], [0.772, 7.872, 23.83], [6.019, 1.476, 23.407], [5.866, 0.203, 16.233], [9.518, 6.727, 23.405], [2.52, 4.439, 17.922], [2.52, 8.195, 22.013], [7.768, 9.314, 22.308], [2.52, 6.724, 23.402], [4.264, 4.286, 20.073], [0.766, 5.432, 23.772], [0.77, 4.061, 22.304], [9.385, 5.657, 19.621], [7.764, 5.434, 23.779], [4.308, 8.32, 18.554], [0.98, 4.241, 20.206], [7.77, 2.626, 23.832], [2.51, 1.89, 18.178], [6.02, 2.947, 22.017], [9.756, 4.287, 18.229], [7.771, 7.875, 23.833], [4.269, 7.872, 23.831], [7.768, 4.064, 22.306], [4.45, 1.624, 19.774], [7.712, 8.296, 18.607], [6.135, 0.515, 19.797], [2.833, 6.951, 17.996], [2.52, 2.944, 22.012], [4.267, 2.623, 23.831], [2.583, 5.887, 16.307], [7.765, 0.185, 23.781], [9.508, 0.225, 21.821], [4.291, 6.864, 19.991], [7.688, 4.388, 20.157], [0.772, 2.623, 23.83], [2.515, 0.22, 21.82], [2.467, 5.738, 19.725], [5.967, 7.118, 18.055], [0.706, 6.678, 19.672], [2.399, 0.406, 19.677], [7.742, 1.539, 19.458], [4.168, 9.582, 20.12], [5.327, 1.864, 17.133], [0.77, 9.311, 22.304], [9.518, 8.199, 22.017], [6.015, 0.224, 21.821], [0.766, 0.182, 23.774], [4.269, 4.062, 22.304], [2.516, 5.47, 21.819], [8.956, 6.869, 17.987], [0.774, 1.633, 20.074], [6.02, 6.724, 23.406], [6.014, 5.473, 21.819], [6.047, 5.604, 19.731], [6.047, 9.722, 18.176], [0.808, 9.638, 20.05], [4.27, 0.181, 23.776], [2.608, 9.579, 17.904], [6.02, 8.197, 22.017], [7.719, 9.577, 20.234], [9.507, 5.474, 21.82], [4.209, 3.038, 18.375], [9.551, 0.443, 19.578], [9.519, 2.948, 22.017], [2.52, 1.475, 23.404], [0.79, 3.02, 18.58], [4.269, 5.43, 23.775], [6.94, 7.769, 15.519], [7.664, 0.657, 16.005], [7.626, 6.914, 20.079], [5.258, 0.026, 14.236], [4.458, 7.293, 12.627], [2.159, 7.826, 15.723], [10.024, 0.839, 15.432], [5.871, 4.498, 17.898], [6.333, 2.015, 12.749], [7.946, 2.862, 17.392], [10.044, 1.58, 17.892], [7.321, 3.169, 11.089], [9.624, 8.222, 14.739], [8.444, 7.525, 11.051], [5.927, 8.275, 13.547], [6.143, 5.964, 16.434], [4.391, 9.049, 16.302], [0.475, 8.132, 17.795], [1.132, 8.757, 13.472], [9.182, 9.587, 18.134]]}, "structure_after_r2SCAN": {"cell_angstrom": [10.5, 10.5, 29.0], "elements": "Si O O O O O O Si O Si O O Si O Si Si O O O O O O O Si O Si Si Si O Si O O Si O Si O O O Si Si O O O O O O Si Si O O O O O O Si Si O O O O O Si Si O O O O Si O Si O Si O Hf Hf O Hf Hf Hf O O Hf Hf O O Hf Hf O Hf O O O O O O O Hf O Hf Hf O O O Hf O O O O O O Hf O O Hf O O O Hf O O O Hf O O O Hf O Hf O O O O O O O Hf Hf O Hf Hf O O O O O O O Sr O O Sr O Sr O Sr Sc Sc O Sr Sr O", "tags": "00010101010100010110011010101001110000010110100111100011001011001011111012222121222122121121212221111221221122111111122222211221112121211221211111111111111111111", "positions_angstrom": [[4.192, 7.309, 6.289], [10.113, 2.678, 6.965], [5.676, 0.878, 5.167], [1.586, 3.757, 12.53], [7.445, 2.252, 6.673], [6.516, 9.075, 12.063], [2.158, 2.069, 6.444], [5.666, 9.89, 10.96], [2.629, 6.923, 6.062], [10.37, 1.162, 11.566], [1.363, 6.406, 8.39], [2.363, 6.389, 10.886], [7.486, 5.762, 8.624], [6.693, 7.176, 8.51], [5.198, 10.013, 5.986], [8.153, 0.336, 9.736], [8.448, 8.192, 6.423], [7.66, 5.362, 10.143], [6.949, 6.774, 13.457], [10.499, 6.681, 6.022], [5.989, 3.708, 5.299], [3.197, 2.826, 10.681], [0.139, 7.618, 10.578], [3.377, 1.341, 7.239], [9.531, 3.117, 14.967], [1.363, 6.176, 6.762], [2.956, 9.024, 15.688], [5.959, 2.256, 6.049], [4.492, 0.27, 11.643], [1.162, 3.162, 7.125], [6.44, 9.789, 7.007], [9.806, 2.734, 11.683], [0.977, 6.398, 10.007], [0.364, 0.421, 12.842], [8.837, 1.728, 7.27], [5.156, 6.067, 5.93], [8.263, 9.516, 8.826], [6.666, 4.734, 7.669], [5.213, 7.354, 9.127], [0.152, 4.147, 11.901], [4.788, 8.552, 5.383], [3.604, 2.232, 13.22], [4.007, 4.754, 12.216], [4.737, 2.256, 7.149], [6.621, 0.514, 10.188], [1.644, 3.34, 8.681], [6.424, 5.077, 6.075], [4.902, 1.235, 12.947], [0.802, 5.165, 15.17], [0.972, 1.333, 10.4], [9.788, 4.96, 12.998], [8.926, 6.031, 7.94], [8.643, 1.626, 8.877], [3.774, 10.405, 6.655], [3.13, 3.384, 12.203], [8.208, 7.144, 14.507], [4.245, 7.67, 7.887], [7.83, 5.786, 5.575], [4.845, 6.212, 10.199], [1.404, 4.589, 6.439], [8.529, 5.61, 15.135], [9.84, 4.638, 14.673], [8.938, 6.659, 6.43], [8.978, 0.225, 6.658], [2.102, 10.06, 14.862], [2.813, 1.052, 8.737], [0.263, 4.964, 10.509], [2.14, 2.152, 9.68], [9.096, 0.282, 11.018], [3.835, 6.212, 11.5], [5.153, 8.803, 9.887], [8.029, 9.513, 7.215], [4.45, 5.561, 15.199], [9.67, 1.202, 22.916], [4.422, 9.035, 21.816], [0.923, 7.596, 23.34], [6.171, 1.2, 22.917], [6.091, -0.031, 15.902], [9.67, 6.451, 22.915], [2.65, 4.182, 17.442], [2.672, 7.919, 21.523], [7.92, 9.038, 21.819], [2.671, 6.448, 22.912], [4.413, 4.017, 19.597], [0.918, 5.156, 23.282], [0.921, 3.785, 21.814], [9.545, 5.453, 19.152], [7.916, 5.158, 23.289], [4.462, 7.996, 18.147], [1.157, 3.968, 19.734], [7.922, 2.35, 23.343], [2.657, 1.636, 17.694], [6.171, 2.671, 21.527], [9.939, 4.093, 17.763], [7.922, 7.6, 23.343], [4.42, 7.597, 23.341], [7.919, 3.788, 21.817], [4.512, 1.356, 19.407], [7.89, 8.046, 17.974], [6.248, 0.252, 19.306], [2.944, 6.7, 17.566], [2.671, 2.668, 21.522], [4.419, 2.347, 23.341], [2.624, 5.657, 15.884], [7.916, -0.091, 23.291], [9.659, -0.051, 21.332], [4.425, 6.591, 19.571], [7.833, 4.126, 19.632], [0.923, 2.347, 23.34], [2.666, -0.056, 21.33], [2.612, 5.466, 19.275], [6.072, 6.799, 17.619], [0.881, 6.429, 19.307], [2.579, 0.186, 19.224], [7.872, 1.28, 19.052], [4.323, 9.307, 19.66], [5.626, 1.524, 17.01], [0.921, 9.035, 21.815], [9.67, 7.923, 21.528], [6.166, -0.052, 21.331], [0.918, -0.094, 23.284], [4.421, 3.786, 21.814], [2.668, 5.194, 21.33], [9.275, 6.7, 17.542], [0.926, 1.372, 19.603], [6.171, 6.448, 22.916], [6.165, 5.197, 21.329], [6.215, 5.347, 19.254], [6.117, 9.406, 17.715], [0.99, 9.385, 19.537], [4.421, -0.094, 23.287], [2.946, 9.347, 17.35], [6.172, 7.922, 21.528], [7.851, 9.296, 19.695], [9.658, 5.198, 21.33], [4.336, 2.766, 17.975], [9.667, 0.207, 19.118], [9.67, 2.673, 21.528], [2.671, 1.199, 22.914], [0.944, 2.786, 18.125], [4.42, 5.155, 23.286], [7.318, 7.908, 15.668], [7.816, 0.528, 15.553], [7.774, 6.658, 19.505], [5.14, 0.126, 14.112], [4.073, 7.411, 12.552], [2.186, 7.588, 15.309], [10.193, 0.686, 15.145], [5.958, 4.244, 17.376], [6.148, 2.166, 12.709], [8.057, 2.688, 17.046], [10.146, 1.4, 17.469], [7.371, 3.292, 11.245], [9.423, 7.873, 13.753], [8.406, 7.436, 11.446], [5.524, 8.208, 13.644], [6.205, 5.675, 15.979], [4.569, 8.642, 15.535], [0.746, 8.001, 17.552], [1.212, 8.575, 12.952], [9.343, 9.409, 17.602]]}, "run_times": ["melt and quench of 2 cells with the learned potential PET-MAD, 64 runs (161 atoms): 1,983 to 5,101 s each on 4 vCPUs (AMD EPYC, Intel Xeon).", "r²SCAN relaxation, 127 runs (161 atoms): 94 to 748 s each on 16 vCPUs (AMD EPYC, Intel Xeon).", "HSE06 single point, 4 runs (161 atoms): 388 to 964 s each on 16 vCPUs (AMD EPYC, Intel Xeon)."]}